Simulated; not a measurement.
{"formula": "PbMn(SO4)2", "space_group": "P4_32_12", "property": "band gap", "method": {"name": "HSE06, without phonons or spin–orbit coupling, but for the values that name the coupling", "program": "dft", "known_error": "In our tests on 44 magnetic insulators of 3d metals, HSE06 missed the measured gap, mostly an edge of absorption, by 0.7 eV on average, and was usually too wide."}, "notes": ["Whether the gap is direct is judged in the zone of the magnetic cell, which is twice as large as the crystal's primitive cell and folds its bands.", "Excitations within a partly filled d shell can absorb light far below this gap.", "That is with the moments along c, and is only an estimate, since a magnet's band edges may be other states in the two methods.", "The remaining notes are on the crystal's structure and ground state.", "r²SCAN+U can choose the wrong magnetic order, or give one to a crystal that really has none."], "caution": "The crystal's structure or ground state is in some doubt; see the notes after the results.", "structure": {"cell": {"a": 6.774, "c": 13.818}, "sites": [["Pb", "4a", 0.2492, 0.2492, 0], ["Mn", "4a", 0.6659, 0.6659, 0], ["S", "8b", 0.1744, 0.7543, 0.0073], ["O", "8b", 0.0099, 0.3599, 0.4953], ["O", "8b", 0.1107, 0.1597, 0.2644], ["O", "8b", 0.115, 0.7905, 0.5767], ["O", "8b", 0.1212, 0.8295, 0.4049]], "relaxed_in": "r²SCAN+U (U = 1.7 eV on Mn)", "starting_structure": "a measured one from the Crystallography Open Database"}, "values": {"band_gap_eV": 5.65, "gap_type": "direct", "least_direct_gap_eV": 5.65, "band_gap_with_spin_orbit_eV": 4.92, "sizes_of_the_largest_moments_within_atomic_spheres_μB": {"Mn": 4.31}}, "ground_state": {"method": "r²SCAN+U", "program": "dft", "energy_above_hull_meV_per_atom": 0, "band_gap_eV": 4.68, "band_gap_with_spin_orbit_eV": 3.95, "magnetic_order": "antiferromagnetic"}, "notes_on_the_results": {"notes": ["The gap with spin–orbit coupling is HSE06's, less the 0.73 eV that the coupling takes from the gap in r²SCAN+U on this structure.", "The remaining notes are on the crystal's structure and ground state.", "The ground state's band edges weren't searched for again with spin–orbit coupling, so its gap with that may be too wide."]}, "run_times": {"this_property": ["HSE06 single point with band energies (96 atoms, 4 k-points, bands at 3 k-points, spin-polarised): 2.5 min on 32 vCPUs (AMD EPYC)."]}}